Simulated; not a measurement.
{"formula": "SrZnO2", "space_group": "Pnma", "property": "band gap's change with temperature", "method": {"name": "the non-adiabatic theory of Allen, Heine and Cardona, with r²SCAN's electrons and harmonic phonons from displaced atoms in a supercell, and a learned potential's thermal expansion", "program": "VASP 6.6.1, with our DFT code for the Born charges, the electronic permittivity and the expansion's effect on the gap; UPET 0.3.1 for the learned potentials; phonopy 4.13.0 to test the phonons; and our own scripts for the force constants, the longest polar waves, Fröhlich's estimate and the expansion", "known_error": "In our tests on tetrahedral group IV, III–V and II–VI semiconductors, 12 slopes near 300 K were typically 12% off measurement, mostly too gentle, and 15 zero-point shifts 40% off (most against the values in Miglio et al., arXiv:2011.12765), mostly too large in size, but other crystals may err far more: in LiH the method missed nearly all of the gap's measured fall from 0 to 300 K."}, "notes": ["Each shift, and each change of the cell, is from the static crystal, whose atoms are at rest. A band edge's shift is positive upward in energy. The edges' wave vectors are the ground state's, and a real or warm crystal may order its valleys otherwise. Excitons, spin–orbit coupling and the phonons' anharmonicity are left out.", "The thermal expansion is by the quasi-harmonic approximation to first order, in the learned potential PET-OMAD, on a structure that the potential relaxed and DFT didn't. Its strains are put on the cell that is given, and DFT gives their effect on the gap.", "Such potentials' expansions are typically 10 to 20% off measurement, and sometimes far more, and they often err on which axis expands more.", "The phonons were calculated in one supercell, of 64 atoms and with one wave vector for its electrons, and interpolated to a mesh of 14×22×8, with a correction for longer polar waves.", "A broadening of the levels by 20 meV leaves the polar phonons' part of the slope unsure by about 20%, and usually too steep.", "Fröhlich's binding, αħω, is what the field of the polar phonons alone would give a carrier at its band edge, and is only for comparison. Its mass is the square of the mean of √m over directions and over the edge's bands, a polar phonon's energy from the edge.", "The gap at 300 K is the ground state's gap plus the shift, so it has that gap's error.", "The remaining notes are on the crystal's structure and ground state.", "The gap in r²SCAN is typically 20 to 30% too narrow, by our tests."], "caution": "Some of these results are doubtful; see the notes after them.", "values": {"slope_at_300_K_meV_per_K": -0.73, "zero_point_shift_meV": -427, "shift_at_300_K_meV": -550, "change_from_0_to_300_K_meV": -123, "band_gap_at_300_K_in_r²SCAN_eV": 2.23, "by_vibrations_at_a_fixed_lattice": {"slope_at_300_K_meV_per_K": -0.54, "zero_point_shift_meV": -388, "shift_at_300_K_meV": -473}, "by_thermal_expansion": {"slope_at_300_K_meV_per_K": -0.2, "zero_point_shift_meV": -39, "shift_at_300_K_meV": -76}, "valence_edge_at_a_fixed_lattice": {"at": "Γ", "slope_at_300_K_meV_per_K": 0.27, "zero_point_shift_meV": 256, "shift_at_300_K_meV": 298}, "conduction_edge_at_a_fixed_lattice": {"at": "Γ", "slope_at_300_K_meV_per_K": -0.27, "zero_point_shift_meV": -133, "shift_at_300_K_meV": -175}, "frohlich_coupling": {"hole": 5.5, "electron": 1.6}, "frohlich_binding_meV": {"hole": 325, "electron": 95}, "frohlich_mass_m_e": {"hole": 4.1, "electron": 0.34}, "mean_electronic_permittivity": 3.9, "mean_static_permittivity": 13.0, "mean_polar_phonon_meV": 58, "mean_phonon_meV": 34, "rms_displacement_along_one_axis_pm": {"O": {"0 K": 5.9, "300 K": 8.6}, "Zn": {"0 K": 4.1, "300 K": 7.7}, "Sr": {"0 K": 3.9, "300 K": 7.8}}, "volume_change_in_a_learned_potential_percent": {"0 K": 0.6, "300 K": 1.13}, "axes_change_at_300_K_in_a_learned_potential_percent": {"a": 0.01, "b": 0.66, "c": 0.46}}, "measured": ["Measured on SrZnO2 (Pnma): band gap 3.95 eV (nanostructure, optical absorption edge)."], "structure": {"cell": {"a": 5.818, "b": 3.337, "c": 11.331}, "sites": [["Sr", "4c", 0.1924, 0.25, 0.1311], ["Zn", "4c", 0.2935, 0.25, 0.8689], ["O", "4c", 0.049, 0.25, 0.7418], ["O", "4c", 0.2619, 0.25, 0.4585]], "relaxed_in": "r²SCAN", "starting_structure": "a measured one from the Crystallography Open Database"}, "ground_state": {"method": "r²SCAN", "program": "our DFT code", "energy_above_hull_meV_per_atom": 0, "band_gap_eV": 2.78, "magnetic_order": "none"}, "notes_on_the_results": {"notes": ["Relaxed again for the vibrations, in the same cell, the atoms move by up to 0.03 Å.", "A second learned potential, PET-MAD, gives its own expansion, likewise of a structure that it relaxed, which moves the gap by −41 meV at 0 K and −83 meV at 300 K, with a slope of −0.216 meV/K.", "Halving that mesh moves the shifts at 0 and 300 K by 24 and 21 meV, and the slope by 0.00 meV/K.", "A hole couples so strongly that it may well trap itself, which this theory leaves out.", "In VASP's runs for the vibrations, the gap between the wave vectors of the ground state's edges is 2.77 eV before any shift.", "The remaining notes are on the crystal's structure and ground state.", "Learned potentials relaxed some other structures of this formula and put them higher, and DFT didn't calculate them, so one may still be lower."]}, "run_times": {"this_property": ["Our DFT code, r²SCAN single point, 8 runs (16 atoms): from 20 s (64 k-points) to 28 s (180 k-points) on 4 vCPUs, summing to 3.5 min.", "Our DFT code, r²SCAN DFPT permittivity and Born charges with their ground state (16 atoms, 64 k-points, 288-point k-mesh for the field's response in a reduced basis): 4.2 min on 16 vCPUs (AMD EPYC).", "The learned potential PET-OMAD, relaxation, and quasi-harmonic phonons in supercells (16-atom unit cell): 2.5 min on 4 vCPUs (Intel Xeon).", "Our DFT code, r²SCAN single point with band energies, 7 runs (16 atoms, bands at 36 k-points): from 21 s (40 k-points) to 27 s (48 k-points) on 4 vCPUs, summing to 2.8 min.", "The learned potential PET-MAD, relaxation, and quasi-harmonic phonons in supercells (16-atom unit cell): 3.0 min on 4 vCPUs (Intel Xeon)."]}}